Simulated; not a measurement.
{"material": "amorphous Zr₅₄Hf₂₇Ti₁₉ oxide", "nominal_atomic_percent": {"Hf": 9.0, "O": 66.67, "Ti": 6.33, "Zr": 18.0}, "how_its_cells_were_made": "The learned potential PET-MAD-S 1.6 cooled 6 melts of about 100 atoms (starting temperature 4200 to 4500 K) at 92 to 98 K/ps, with its pressure corrected to DFT's, to 45% of their starting temperature, and then to 300 K in a few ps. VASP, in r²SCAN+rVV10 without spin, then relaxed each glass's atoms and volume at 0 K. Springs kept the hot anions from pairing. So fast a quench leaves more disorder than a real glass has, and the composition may really crystallise or unmix.", "cells": 6, "density": {"method": "The volume that VASP's r²SCAN+rVV10 gave after the learned potential's quench.", "known_error": "It was 4% from the measured density (root mean square) in 45 oxide glasses and dense films.", "g_per_cm3": 6.28}, "thermal_conductivity": {"method": "Calculated by the harmonic theory of Allen and Feldman, in r²SCAN+rVV10 without spin, by our plane-wave PAW DFT code. That relaxed each cell's atoms again at its volume, to 0.003 eV/Å, and found its force constants by perturbation theory, at 500 eV and Γ. They were interpolated to 4×4×4 wavevectors, with the long-ranged forces of the Born charges. A mode's diffusivity sums its couplings to the others by the heat flux, and we gave that sum's delta function a Gaussian's standard deviation of 1.1 to 1.2 meV, which is four spacings of the lower half of the modes. The modes have Bose–Einstein statistics, and the structure is frozen at every temperature. Anharmonicity, the long free paths of sound waves, any electrons' heat and a film's interfaces are left out.", "known_error": "It usually reads low, and it failed its check on films. For about 55 bulk oxide glasses at room temperature, it gave a median 0.8 of the measured value, and 0.65 to 1.1 for eight in ten. About a quarter of those were measured as diffusivities, which we multiplied by our own heat capacities. For 19 oxide and nitride films the median was 0.8 too, but that range was 0.5 to 1.6, and it predicted the changes between one laboratory's films no better than assuming none. In–Zn and In–Ga–Zn oxides read 0.45 to 0.75, and no oxide of Hf or Zr could be checked. Other temperatures are nearly unchecked, and the cold values can be much lower still, as Si₃N₄'s was at 100 K.", "numerical_tests": "In tests on three to fourteen oxide cells each, other k-points, a higher cutoff or HSE06 moved the value at 300 K by under 2%. Twice the atoms moved Al₂O₃'s by 2%, and SiO₂'s by −1 ± 8%. VASP's force constants, with our own sum, agreed within 3% in two cells.", "at_300_k_w_per_m_k": 0.966, "its_standard_error_over_the_cells": 0.02, "by_cell_at_300_k_w_per_m_k": {"1": 0.959, "2": 1.04, "3": 0.896, "4": 0.996, "5": 0.941, "6": 0.962}, "thermal_diffusivity_at_300_k_mm2_per_s": 0.379, "by_temperature_w_per_m_k": {"100 K": 0.443, "150 K": 0.64, "200 K": 0.786, "250 K": 0.891, "300 K": 0.966, "400 K": 1.06, "500 K": 1.11, "600 K": 1.14}}, "minimum_thermal_conductivity": {"method": "Cahill and Pohl's formula, for comparison, with the speeds of sound from Voigt's averages of VASP's r²SCAN+rVV10 elastic constants. For those a learned potential proposed how the ions follow a strain.", "known_error": "For about 75 oxides and nitrides, the value at 300 K was a median 1.0 times the measured one, and 0.7 to 1.6 for eight in ten. Such cells' Young's moduli average about a fifth under the measured ones, so the speeds are probably a tenth low.", "longitudinal_and_transverse_speeds_km_per_s": [5.74, 2.93], "at_300_k_w_per_m_k": 1.0, "at_high_temperature_w_per_m_k": 1.2}, "thermodynamics": {"method": "Our harmonic sums over the same r²SCAN+rVV10 modes of our DFT code, at constant volume.", "known_error": "They weren't checked against measurements. They leave out anharmonicity, expansion, the glass transition and the configurational entropy.", "heat_capacity_j_per_g_k": {"100 K": 0.157, "150 K": 0.246, "200 K": 0.316, "250 K": 0.368, "300 K": 0.406, "400 K": 0.454, "500 K": 0.481, "600 K": 0.497}, "vibrational_entropy_at_300_k_j_per_k_and_mole_of_atoms": 18.8, "zero_point_energy_mev_per_atom": 69.5}, "vibrations": {"method": "Our sums over the same harmonic r²SCAN+rVV10 modes and Allen–Feldman diffusivities of our DFT code, with the cells pooled. A participation ratio is 1 where all atoms share a mode's energy equally.", "known_error": "They weren't checked against measurements. In four cells of various glasses, VASP's wavenumbers agreed within about 5 cm⁻¹ (root mean square). So small a cell describes the lowest band poorly, and overstates a localised mode's participation ratio.", "columns": ["per cent of the modes", "their mean diffusivity in mm²/s", "per cent of the conductivity at 300 K", "their mean participation ratio at Γ", "per cent of the infrared intensity at Γ, by the Born charges of every cell"], "by_wavenumber_per_cm": {"0 to 50": [1.1, 1.088, 4.3, 0.16, 0.0], "50 to 100": [5.8, 0.565, 11.4, 0.23, 0.7], "100 to 150": [8.6, 0.451, 13.3, 0.29, 1.6], "150 to 200": [8.8, 0.414, 12.0, 0.36, 3.4], "200 to 250": [8.8, 0.373, 10.5, 0.41, 6.3], "250 to 300": [8.5, 0.341, 8.8, 0.42, 10.3], "300 to 350": [8.2, 0.327, 7.8, 0.43, 14.4], "350 to 400": [7.6, 0.328, 6.8, 0.41, 13.5], "400 to 450": [7.5, 0.334, 6.3, 0.39, 12.6], "450 to 500": [7.6, 0.317, 5.6, 0.36, 9.5], "500 to 550": [6.7, 0.291, 4.2, 0.34, 8.4], "550 to 600": [5.3, 0.288, 3.0, 0.31, 7.7], "600 to 650": [3.7, 0.3, 2.0, 0.29, 3.8], "650 to 700": [3.0, 0.308, 1.4, 0.32, 2.2], "700 to 750": [3.4, 0.32, 1.5, 0.28, 1.7], "750 to 800": [3.0, 0.243, 0.9, 0.19, 1.6], "800 to 850": [1.6, 0.159, 0.3, 0.1, 1.1], "850 to 900": [0.7, 0.129, 0.1, 0.05, 1.1]}}, "dielectric_response": {"method": "Perturbation theory in r²SCAN+rVV10 by our DFT code, on a shifted 2×2×2 mesh, with the ions' part from the harmonic modes at Γ. One soft mode can dominate that part in a cell, so these are medians over every cell.", "known_error": "These weren't themselves checked against measurements. In 356 oxide cells both constants were a median 2% above those of a method in VASP, whose static constant erred by about 25% against measured oxides. That one was 1.6 to 1.8 times too high for five of nine films with much La or Zr, and only 0.4 to 0.6 of the four highest measured constants, those of Nb₂O₅, SrTa₂O₆, LaLuO₃ and a bismuth borate.", "electronic_dielectric_constant": 4.78, "static_dielectric_constant": 22.4, "mean_born_charges_e": {"Hf": 5.06, "O": -2.58, "Ti": 4.81, "Zr": 5.26}}, "run_times": ["r²SCAN+rVV10 relaxation, perturbation theory with a field and Allen–Feldman sums in our DFT code, 6 runs (99 to 102 atoms): 441 to 699 s each on 16 vCPUs (AMD EPYC)."]}